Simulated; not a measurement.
{"what": "The passage of one Li atom through monolayer 1H-MoS₂ with a vacancy of one Mo and all its six S neighbours.", "series": ["Metals through monolayer 1H-MoS₂ with a vacancy of one Mo and all its six S neighbours (the metal changes)", "Li through openings in monolayer 1H-MoS₂ (the opening changes)"], "method": "Plane-wave PAW DFT in our DFT code, with a smooth cutoff about 450 eV, Gaussian smearing of 0.01 eV, a dipole correction and a search for lower electronic states at each minimum and top. Structures, and every value that names no other method, are from r²SCAN+rVV10 on Γ alone, at its own lattice constant. The values of HSE06+rVV10, rev-vdW-DF2, RPBE are single points at those structures, and not their own minima or saddles. HSE06's rVV10 has our DFT code's own fitted damping. RPBE has no dispersion. Each value under energies includes the change that r²SCAN+rVV10 gave on a Γ-centred 3×3 k-mesh. The periodic cell is neutral, with one guest, and the sheet free-standing, with no substrate, metal film or field. Energies are static, with no zero-point or thermal terms, and with collinear spin and no spin–orbit coupling.", "search": "The learned potential PET-MAD-S 1.6 proposed the structures: it dropped the atom on up to ten spots of each face (or of one, where they're alike) and put it at 16 random places in the sheet, all within 3.8 Å of the defect's middle, and relaxed 1 way through, of which 1 had its minima relaxed in DFT. The minima and tops given here were then relaxed in r²SCAN+rVV10, with every atom free and the cell fixed, the tops by a climbing elastic band. The atom was also dropped into the widest channel in r²SCAN+rVV10 itself. The path is the lowest over all those hops, which may be joined through copies by symmetry. Hops that looked far lower than the highest weren't climbed. No path was tried on which the atom stays behind in place of one of the sheet's, so a lower route may exist. The landings and the path were chosen on the coarser k-mesh. In choosing the deepest minimum, one more within 0.15 eV of the lowest was also compared on the finer one.", "lab_check": "The barriers are unchecked, as we found no measured one for a metal's passage through a known opening. Against related measurements, mostly on supported sheets or bulk crystals, r²SCAN+rVV10 missed two of our marks. Taking a top under the free atom's energy plus 0.3 eV as passable, it gave 4 of 5 reported outcomes (3 of them inferred with DFT's help), but not the only one that was blocked, Au at bilayer silica. For K on graphene it gave a binding 46% (0.46 eV) stronger, and a height just over 7% lower, than those on graphite, against marks of 25% and 7%. It met our marks on 6 bond lengths in graphene's holes (1.2% off on average; 4 are EXAFS fits of N-doped carbon powders) and on adatoms' sites and magnetism (5 of 6 right, but not Co's site).", "known_errors": "The search can miss a lower path or minimum. A second one, with other random starts and twice the effort, moved 5 of 58 random cases' barriers by over 0.1 eV: one down by 0.4 eV (53%), and four up by 8 to 14%. Another learned potential led DFT to a barrier over 0.1 eV lower in 2 of 27 (by 4 to 5%), and to such a deeper minimum in 1 of 28 (by 7% of its binding). Cells about twice as large moved 10 barriers by 0.05 eV on average (1.5% of their mean, but 45% of the smallest), and their binding energies by up to 7%, though the cases that depend most on the k-mesh weren't among them. In 4 cases VASP, on the same structures, differed by up to 0.02 eV in the barrier (at most 8%) and up to 0.13 eV in the binding energy (29% of that one).", "definitions": "A minimum counts if the guest has pulled none of the sheet's atoms from its place and lies within 4.6 Å of the defect's axis, or else only where no other was found. A landing is the lowest such one that an atom dropped from that side relaxed into, which can lie within the sheet, or at which the proposed paths stopped at over 2.1 Å from the middle on that side, if the way from there has the same top. A barrier is the path's top over that landing, so it leaves out the energy to get away again afterwards. The binding energy is the free atom's and the empty sheet's, less that of the deepest minimum that counts, which needn't lie on the path. A height is over the sheet's middle plane, as that lies about the atom. The solid metal is bcc Li.", "empty_sheet": {"cell": "Mo26S48", "unstrained_lattice_constant_A": 3.172, "faces_are_alike": true, "widest_straight_channel_radius_to_the_nuclei_A": 3.09, "cell_moment_muB": {"r²SCAN+rVV10": 6.0, "HSE06+rVV10": 6.0, "rev-vdW-DF2": 6.0, "RPBE": 6.0}, "highest_filled_and_lowest_empty_level_from_the_upper_vacuum_eV": {"r²SCAN+rVV10": [-5.71, -5.42], "HSE06+rVV10": [-6.04, -5.33]}, "about": "This is the lowest form that was found from starts near the plain cut. One whose atoms have hopped to other sites could be lower.", "largest_move_as_the_opening_relaxed_A": 0.31}, "free_atom_moment_muB": {"r²SCAN+rVV10": 1.0, "HSE06+rVV10": 1.0, "rev-vdW-DF2": 1.0, "RPBE": 1.0}, "outcome": "A negative barrier means that those single points put the top's structure under the landing's, so that they show no barrier at that structure. In r²SCAN+rVV10 the opening holds the atom 1.5 eV more tightly than the perfect sheet does, so getting away costs more than passing.", "energies": {"barrier_from_above_eV": {"r²SCAN+rVV10": 0.06, "HSE06+rVV10": -0.07, "rev-vdW-DF2": 0.06, "RPBE": 0.06}, "binding_energy_eV": {"r²SCAN+rVV10": 3.42, "HSE06+rVV10": 3.41, "rev-vdW-DF2": 3.3, "RPBE": 3.08}, "top_over_the_free_atom_eV": {"r²SCAN+rVV10": -3.36, "HSE06+rVV10": -3.48, "rev-vdW-DF2": -3.24, "RPBE": -3.01}, "deepest_minimum_over_the_solid_metal_eV": {"r²SCAN+rVV10": -1.8}, "top_over_the_solid_metal_eV": {"r²SCAN+rVV10": -1.74}, "deepest_minimum_over_an_adatom_on_the_perfect_sheet_eV": {"r²SCAN+rVV10": -1.51, "HSE06+rVV10": -1.48, "rev-vdW-DF2": -1.58, "RPBE": -1.67}, "top_over_an_adatom_on_the_perfect_sheet_eV": {"r²SCAN+rVV10": -1.46, "HSE06+rVV10": -1.56, "rev-vdW-DF2": -1.51, "RPBE": -1.61}}, "agreement": {"barrier_from_above": "The 4 functionals span 0.13 eV, and differ in sign.", "binding_energy": "The 4 functionals span 0.34 eV (10% of r²SCAN+rVV10's value), and agree on the sign.", "top_over_the_free_atom": "The 4 functionals span 0.47 eV (14% of r²SCAN+rVV10's value), and agree on the sign."}, "landing_from_above": {"height_A": 1.05, "nearest_neighbours_A": {"Mo": [3.26, 3.26, 3.26, 3.27, 3.27, 3.27]}, "guest_hirshfeld_moment_muB": 0.06, "guest_bader_charge_e": 0.89, "largest_move_of_a_sheet_atom_A": 0.06, "cell_moment_muB": {"r²SCAN+rVV10": 5.0, "HSE06+rVV10": 5.0, "rev-vdW-DF2": 5.0, "RPBE": 5.0}, "highest_filled_and_lowest_empty_level_from_the_upper_vacuum_eV": {"r²SCAN+rVV10": [-5.75, -5.37], "HSE06+rVV10": [-5.94, -5.25]}}, "top_of_the_path": {"height_A": -0.0, "nearest_neighbours_A": {"Mo": [3.07, 3.07, 3.08, 3.08, 3.1, 3.1]}, "guest_hirshfeld_moment_muB": 0.12, "guest_bader_charge_e": 0.87, "largest_move_of_a_sheet_atom_A": 0.11, "cell_moment_muB": {"r²SCAN+rVV10": 5.0, "HSE06+rVV10": 5.0, "rev-vdW-DF2": 5.0, "RPBE": 5.0}, "highest_filled_and_lowest_empty_level_from_the_upper_vacuum_eV": {"r²SCAN+rVV10": [-5.74, -5.54], "HSE06+rVV10": [-6.08, -5.47]}, "energy_of_bending_the_sheet_alone_eV": 0.03}, "path": {"about": "From above to below, in r²SCAN+rVV10, without the finer mesh. Energies count from the landing from above, and the images' include the smearing's entropy.", "steps": [{"minimum_eV": 0.0, "height_A": 1.05, "nearest_neighbours_A": {"Mo": [3.26, 3.26, 3.26, 3.27, 3.27, 3.27]}}, {"hop": "climbed", "top_eV": 0.06, "images_height_A": [1.05, 0.61, -0.0, -0.54, -0.78, -1.05], "images_eV": [0.0, 0.04, 0.06, 0.05, 0.04, 0.0], "images_cell_moment_muB": [5.0, 5.0, 5.0, 5.0, 5.0, 5.0]}, {"minimum_eV": 0.0, "height_A": -1.05, "nearest_neighbours_A": {"Mo": [3.26, 3.26, 3.26, 3.27, 3.27, 3.27]}}], "crosses_this_far_from_the_axis_A": 0.0, "higher_paths_tops_eV": [0.1]}, "structures": {"about": "Cartesian positions in Å, from r²SCAN+rVV10, of the guest and of 24 of the sheet's atoms about its way.", "cell": [[14.276, 8.242, 0.0], [-14.276, 8.242, 0.0], [0.0, 0.0, 17.0]], "empty": ["Mo 3.09 -0.19 0.00", "S 4.68 -0.92 1.57", "S 4.68 -0.92 -1.57", "S -2.93 1.67 1.52", "S -2.93 1.67 -1.52", "Mo -1.41 2.75 0.00", "S -1.55 4.52 1.56", "S -1.55 4.52 -1.56", "Mo 1.41 2.75 0.00", "S 2.93 1.67 1.52", "S 2.93 1.67 -1.52", "S 1.55 4.52 1.56", "S 1.55 4.52 -1.56", "Mo -1.73 -2.60 0.00", "S 0.00 -3.36 1.51", "S 0.00 -3.36 -1.51", "Mo 1.73 -2.60 0.00", "S 3.16 -3.60 1.57", "S 3.16 -3.60 -1.57", "S -3.16 -3.60 1.57", "S -3.16 -3.60 -1.57", "S -4.68 -0.92 1.57", "S -4.68 -0.92 -1.56", "Mo -3.09 -0.19 0.00"], "landing_from_above": ["Li 0.00 0.01 1.04", "Mo 3.08 -0.19 -0.02", "S 4.67 -0.92 1.56", "S 4.69 -0.92 -1.57", "S -2.86 1.65 1.52", "S -2.92 1.69 -1.53", "Mo -1.37 2.76 -0.02", "S -1.53 4.50 1.56", "S -1.55 4.53 -1.57", "Mo 1.37 2.76 -0.02", "S 2.86 1.65 1.52", "S 2.92 1.69 -1.53", "S 1.53 4.50 1.55", "S 1.55 4.53 -1.57", "Mo -1.71 -2.57 -0.02", "S 0.00 -3.31 1.52", "S 0.00 -3.37 -1.53", "Mo 1.71 -2.57 -0.02", "S 3.13 -3.58 1.56", "S 3.15 -3.60 -1.57", "S -3.13 -3.58 1.56", "S -3.15 -3.60 -1.57", "S -4.67 -0.92 1.56", "S -4.69 -0.92 -1.57", "Mo -3.08 -0.19 -0.02"], "top_of_the_path": ["Li 0.01 0.01 0.00", "Mo 3.10 -0.18 0.00", "S 4.69 -0.93 1.57", "S 4.69 -0.93 -1.57", "S -2.94 1.72 1.54", "S -2.94 1.72 -1.54", "Mo -1.40 2.73 0.00", "S -1.56 4.50 1.56", "S -1.56 4.50 -1.56", "Mo 1.39 2.78 0.00", "S 2.91 1.68 1.53", "S 2.91 1.68 -1.53", "S 1.54 4.53 1.57", "S 1.54 4.53 -1.57", "Mo -1.62 -2.60 0.00", "S 0.02 -3.40 1.54", "S 0.02 -3.40 -1.54", "Mo 1.67 -2.58 0.00", "S 3.12 -3.60 1.56", "S 3.12 -3.60 -1.56", "S -3.12 -3.59 1.56", "S -3.12 -3.59 -1.56", "S -4.67 -0.90 1.56", "S -4.67 -0.90 -1.56", "Mo -3.06 -0.11 0.00"]}, "run_times": ["relaxation with r²SCAN+rVV10 in our DFT code (3 atoms): 6 s on 8 vCPUs (AMD EPYC).", "starting structures, relaxed by the learned potential PET-MAD-S 1.6 (74 atoms): 49 s on 4 vCPUs (AMD EPYC).", "r²SCAN+rVV10 relaxations in our DFT code, with searches for lower electronic states, 21 runs (74 to 75 atoms): 299 to 1,547 s each on 16 vCPUs (AMD EPYC).", "a search for resting places and paths, by the learned potential PET-MAD-S 1.6 (75 atoms): 164 s on 8 vCPUs (AMD EPYC).", "r²SCAN+rVV10 climbing elastic band in our DFT code, with a search for lower electronic states at its top, 4 runs (75 atoms): 1,726 to 6,743 s each on 16 vCPUs (AMD EPYC, Intel Xeon).", "single points in our DFT code, with searches for lower electronic states, by r²SCAN+rVV10, rev-vdW-DF2, RPBE, 5 runs (1 to 75 atoms): 48 to 2,201 s each on 16 vCPUs (AMD EPYC, AMD EPYC 9755).", "HSE06+rVV10 single point in our DFT code, started from r²SCAN+rVV10's, with searches for lower electronic states, 4 runs (1 to 75 atoms): 12 to 161 s each on one H200.", "single points in our DFT code, with searches for lower electronic states, by r²SCAN+rVV10 (74 atoms): 180 s on 16 vCPUs (AMD EPYC).", "r²SCAN+rVV10 relaxation of the solid metal in our DFT code (1 atoms): 15 s on 8 vCPUs (AMD EPYC)."]}